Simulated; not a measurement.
{"formula": "Rb2Ce2DyS6", "space_group": "C2/m", "property": "relaxed structure and formation energy", "method": {"name": "r²SCAN+rVV10", "program": "our DFT code", "known_error": "On compounds with a large volume per atom in our tests, it missed measured formation enthalpies by 0.06 eV per atom and volumes by 1.7% on average. Its competing phases and elements may have used any of our builds. Put on one zero, their energies agreed within 0.13 meV per atom in nine of ten, but about one magnetic run in fifty ended in another state."}, "notes": ["A learned potential took the relaxation's first steps, and DFT finished it. No distortion of lower symmetry was looked for, except any that an order of spins or orbitals brings, so the crystal may be unstable against one.", "The hull is built from a list of measured and predicted phases of these elements, in the same method. Most of those were relaxed by a learned potential and then loosely by DFT, which in a few left the potential's cell as it was.", "The states at the Fermi level are averaged over about 0.1 eV.", "A label such as S1 counts that element's sites, in the structure's order.", "The formation energy is relative to bcc Rb, fcc Ce, hcp Dy (taken without spin, though weak 5d moments would lower that metal by about 20 meV per atom in r²SCAN with 4f frozen) and orthorhombic S₈.", "Our list of phases has no other structure of this formula, so none was compared.", "Dy is calculated as trivalent, with its 4f electrons held in the core, so their moment and levels are left out. Its PAW file is pslibrary's, regenerated with an added f projector that was set by agreement with VASP.", "Holding 4f in the core leaves false steps in formation energy from one lanthanide to the next. The energy above the hull mostly cancels these steps. r²SCAN leaves the 4f electron of trivalent Ce at the Fermi level, which can make an insulator a metal. A partly filled 4f shell has several states in r²SCAN, and a calculation can end in one that is up to 0.1 eV per atom above the lowest. A frozen 4f shell overstates the lanthanides' contraction.", "r²SCAN+rVV10 can give a metal moments that are too large, or that the real one lacks, and can choose the wrong order.", "The moment on Ce is the spin alone, without the orbital moment, which opposes the spin and is usually larger."], "caution": "Some of these results are doubtful; see the notes after them.", "structure": {"cell": {"a": 7.091, "b": 12.243, "c": 8.059, "beta": 106.93}, "sites": [["Rb", "4g", 0, 0.1669, 0], ["Ce", "4h", 0, 0.3342, 0.5], ["Dy", "2c", 0, 0, 0.5], ["S", "4i", 0.2639, 0, 0.3103], ["S", "8j", 0.2267, 0.1659, 0.6893]], "relaxed_in": "r²SCAN+rVV10", "before_relaxation": {"source": "a calculated one from the Alexandria database", "space_group": "C2/m", "cell": {"a": 7.142, "b": 12.341, "c": 8.163, "beta": 106.78}, "sites": [["Rb", "4g", 0, 0.1667, 0], ["Ce", "4h", 0, 0.3342, 0.5], ["Dy", "2c", 0, 0, 0.5], ["S", "4i", 0.2654, 0, 0.3137], ["S", "8j", 0.2256, 0.1665, 0.6859]]}}, "values": {"formation_energy_eV_per_atom": -2.112, "energy_above_hull_meV_per_atom": 28, "band_gap_eV": 0.0, "states_at_fermi_level_per_eV_per_atom": 0.95, "unenhanced_sommerfeld_coefficient_mJ_per_K2_per_mol_of_atoms": 2.23, "density_g_per_cm3": 4.0, "volume_Å3_per_atom": 30.42, "magnetic_order_without_the_4f_moments_of_Dy": "ferromagnetic", "kind_of_order_is_decided_in_this_method": false, "net_moment_without_the_4f_moments_of_Dy_μB_per_formula_unit": 1.0, "dimensions_of_bonding": 3, "is_polar": false, "nearest_neighbours_Å": {"Dy–S": 2.74, "Ce–S": 2.78, "Rb–S": 3.35}, "neighbours": {"Rb": "6 S (4 at 3.35 and 2 at 3.38 Å)", "Ce": "6 S (2 at 2.78 and 4 at 2.79 Å) [CeS₆ octahedron, angles 84 to 96°]", "Dy": "6 S (2 at 2.74 and 4 at 2.76 Å) [DyS₆ octahedron, angles 85 to 95°]", "S1": "1 Dy at 2.74 Å, 2 Ce at 2.79 Å and 2 Rb at 3.35 Å", "S2": "1 Dy at 2.76 Å, 2 Ce at 2.78 and 2.79 Å and 2 Rb at 3.35 and 3.38 Å"}, "lowest_mixture_of_other_formulas": [{"formula": "RbDyS2", "space_group": "R-3m", "share_of_atoms": 0.364, "formation_energy_eV_per_atom": -2.182, "structure_is_from": "the Materials Project"}, {"formula": "RbCeS2", "space_group": "R-3m", "share_of_atoms": 0.312, "formation_energy_eV_per_atom": -2.128, "structure_is_from": "the Materials Project"}, {"formula": "Ce3S5", "space_group": "Pnma", "share_of_atoms": 0.208, "formation_energy_eV_per_atom": -2.321, "structure_is_by_analogy": true}, {"formula": "RbCe2S6", "space_group": "Immm", "share_of_atoms": 0.117, "formation_energy_eV_per_atom": -1.725, "structure_is_by_analogy": true}], "energy_above_that_mixture_meV_per_atom": 28}, "notes_on_the_results": {"notes": ["Through its 6 S, Ce shares edges with 3 Ce and 3 Dy. Through its 6 S, Dy shares edges with 6 Ce. That count leaves out Rb.", "The magnetic order is undecided, since the lowest states are too close to rank with confidence.", "Any gap is under 0.05 eV. Its Fermi level lies less than 0.1 eV above a gap of about 1.3 eV, with 1 electron between them for every 11 atoms, and less than 0.1 eV below a gap of about 0.6 eV, with 1 hole between them for every 11 atoms."]}, "run_times": {"relaxation_and_ground_state": ["The learned potential PET-OMat, first guess at the structure, which DFT may not use (11 atoms): 14 s on 4 vCPUs (Intel Xeon).", "Our DFT code, r²SCAN+rVV10 single point (11 atoms, 30 k-points, spin-polarised): 39 s on 4 vCPUs (Intel Xeon).", "Our DFT code, r²SCAN+rVV10 single point, 18 runs: from 9 s (11 atoms, 180 k-points, light settings) to 2.0 min (22 atoms, 147 k-points, spin-polarised) on 16 vCPUs, summing to 11 min.", "Our DFT code, r²SCAN+rVV10 relaxation (11 atoms, 108 k-points, spin-polarised, 4 steps): 11 s on 16 vCPUs (AMD EPYC).", "Our DFT code, r²SCAN+rVV10 single point with band energies, 3 runs (11 atoms, 294 k-points, spin-polarised): from 34 s (bands at 15 k-points) to 45 s (bands at 44 k-points) on 16 vCPUs (Intel Xeon), summing to 1.9 min.", "Together these used 3.5 vCPU-hours."]}}